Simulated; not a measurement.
{"step": "Cu(hfac)(vtms)* + O* → Cu(CF3C(O)CC(CF3)O)(vtms)* + OH*", "abbreviations": {"vtms": "vinyltrimethylsilane, SiC5H12", "hfac": "hexafluoroacetylacetonate, C5HO2F6"}, "face": "Cu(111)", "about": "Part of a network of reactions for the thermal atomic layer deposition of Cu on itself. The slab was cut from the crystal at rev-vdW-DF2's lattice (a = 3.608 Å), and is 6.2 Å thick, with its lowest 50% of atoms held. In rev-vdW-DF2's tests of this slab with Cl, CO and an adatom, a finer k-mesh than the energies' moved an energy of adsorption by up to 0.02 eV (1.4%), a wider cell (where the site was the same) by 0.03 eV (2.2%), and more held layers by 0.04 eV (3.0%), where the percentages are of those energies' mean size.", "method": "Plane-wave PAW DFT in our DFT code. rev-vdW-DF2 made the structures and vibrations, from starts that learned potentials proposed, and r²SCAN+rVV10, optB88-vdW and RPBE are single points on those structures. optB88-vdW is close kin to rev-vdW-DF2, so their agreement shows little, and RPBE has no dispersion, so it binds large fragments too weakly. A star marks what is adsorbed. Each fragment is alone in its cell on a clean face, where a film that grows is crowded and rough. Energies are electronic, with no zero-point energy unless they say so. The slab is Cu100, with its lowest 50 atoms held, in a cell of 1.41 nm² by 25 Å, with a dipole correction. Its k-mesh is 2×2 shifted for structures and 3×3 shifted for energies, which are extrapolated from a Gaussian smearing of 0.2 eV. Each energy had a search for lower electronic states. rev-vdW-DF2's also tested for a magnet, and the other methods have spin only where it found one. Wavenumbers are with the slab held still, so by the reduced mass the stretch of a bond to one of its atoms is too low, by up to about half where that atom is much the lighter. Reactants and products are each at their lowest found, and apart, from runs that aren't among those timed here. For a metal complex that any cycle doses, a whole silane, H2, O2, O3 and N2O, that is only among the forms in which it lands from the gas. Atoms count as bonded within 1.22 times the sum of their covalent radii plus 0.1 Å, and hollows of different stacking aren't told apart.", "search": "The learned potential PET-MAD began 18 scans and 40 guesses with the bonds half made, and refined the lowest, which it also tried at 24 other places. Another learned potential climbed from 32 copies of the lowest tops. DFT tried 4 of the lowest paths, and a lower one may exist. Moves between sites and conformers are taken to be faster than the step. One calculator jumped between all these structures, which is the likely cause of any warning on its trajectory's energy.", "known_errors": ["Against 15 barriers of small molecules on Ru, Rh, Ir and NiAl, derived from measurements (three are those of functionals that match molecular beams, one of them RPBE), the mean absolute error was 0.41 eV (46% of the mean size) in rev-vdW-DF2, 0.50 (55%) in r²SCAN+rVV10, 0.35 (39%) in optB88-vdW and 0.16 (18%) in RPBE. On average rev-vdW-DF2 put the 7 from the gas 0.56 eV (77%) too low, the 5 splittings on the surface 0.29 eV (31%) too low and the 3 recombinations 0.28 eV (22%) too high. In rev-vdW-DF2, 29 differences between them of over 0.2 eV (0.87 on average) were 58% off, and 86% had the right sign. So rev-vdW-DF2 missed our pass mark (0.2 eV and 25%, with differences under 50% off and 85% right in sign). RPBE met it. Trends between faces are barely tested. No measured case had a halogen, a precursor or a large ligand, or was on Mo or a silicide.", "In all 26 whole reactions that were checked against tabulated enthalpies (of metal halides, carbonyls and RuO₄), all four methods put the way from the gaseous precursor to the film too far uphill, by a mean 1.6 to 1.9 eV a molecule (47% to 57% of the mean size). Their spread doesn't show this error, and how it's shared among the steps is unknown.", "A random 162 steps were searched again on PET-MAD alone, about three times as hard and from another seed. In rev-vdW-DF2 its top was over 0.1 eV lower (about 14% of a typical barrier) in 24, and that much higher in 11. Only 10 of the lower ones were converged saddles that lead to the products, and those were at most 0.5 eV lower.", "As a test of the program alone, VASP made r²SCAN+rVV10 single points on the same structures for 1099 steps of smaller fragments without spin. Its barriers differed from our DFT code's by a mean 0.004 eV (0.6% of their mean size), and by at most 0.03."], "outcome": "The top is a saddle that was converged on DFT's forces, with a negative curvature along its mode. DFT relaxations from its two sides gave the structures before and after it. Those could stop at 0.05 eV/Å, so either may be a shelf and no true minimum.", "top_above_the_reactants_eV": {"rev-vdW-DF2": 1.38, "r²SCAN+rVV10": 1.27, "optB88-vdW": 1.46, "RPBE": 1.84, "range": "0.57 eV, 38% of their mean size (0.19 eV without RPBE)"}, "reaction_energy_eV": {"rev-vdW-DF2": -0.1, "r²SCAN+rVV10": -0.35, "optB88-vdW": 0.02, "RPBE": 0.24, "range": "0.59 eV, 332% of their mean size (0.37 eV without RPBE)", "signs": "differ, but only by RPBE's"}, "rates": {"about": "By transition-state theory, at kT/h over the highest in free energy of the top and the two sides, with no tunnelling, diffusion or count of equivalent paths. Where two fragments meet, a constant is per site, and is to be multiplied by both coverages. The adsorbate's atoms vibrate harmonically on a rigid slab, with imaginary modes and those under 50 cm⁻¹ raised to that, which understates the entropy of what is loosely bound.", "°C": [200, 300, 400], "forward": {"rev-vdW-DF2_zero_point_change_to_the_top_eV": -0.13, "rev-vdW-DF2_prefactor_over_the_top_at_300_°C_per_s": "2.3e+12", "log10_rate_constant_per_s": {"rev-vdW-DF2": [-1.0, 1.4, 3.0], "r²SCAN+rVV10": [0.1, 2.3, 3.8], "optB88-vdW": [-1.8, 0.7, 2.4], "RPBE": [-5.9, -2.7, -0.4], "range": [6.0, 5.0, 4.2], "range_without_RPBE": [1.9, 1.6, 1.4]}}, "backward": {"rev-vdW-DF2_zero_point_change_to_the_top_eV": -0.07, "rev-vdW-DF2_prefactor_over_the_top_at_300_°C_per_s": "6.4e+12", "log10_rate_constant_per_s": {"rev-vdW-DF2": [-2.2, 0.4, 2.2], "r²SCAN+rVV10": [-3.6, -0.8, 1.2], "optB88-vdW": [-1.7, 0.9, 2.6], "RPBE": [-3.4, -0.6, 1.4], "range": [1.9, 1.7, 1.4], "range_without_RPBE": [1.9, 1.7, 1.4]}}}, "in_rev-vdW-DF2": {"apart": {"Cu(hfac)(vtms)*": "Cu to 3 Cu", "O*": "O to 3 Cu", "Cu(CF3C(O)CC(CF3)O)(vtms)*": "Cu to 3 Cu; O to 1 Cu (×2); C to 2 Cu", "OH*": "O to 3 Cu"}, "along_the_path": {"before": {"eV_against_the_top_on_the_structures_mesh": -1.37, "parting_C22–H23_Å": 1.09, "forming_H23–O34_Å": 2.45, "bonded": "Cu to 2 Cu; O to 3 Cu"}, "top": {"eV_against_the_top_on_the_structures_mesh": 0.0, "parting_C22–H23_Å": 1.81, "forming_H23–O34_Å": 1.05, "bonded": "Cu to 2 Cu; C to 1 Cu; O to 3 Cu"}, "after": {"eV_against_the_top_on_the_structures_mesh": -0.62, "parting_C22–H23_Å": 4.39, "forming_H23–O34_Å": 0.97, "bonded": "Cu to 1 Cu; C to 1 Cu (×2); C to 3 Cu; O to 3 Cu"}}, "at_the_top": {"bonds_to_the_slab_Å": {"Cu1–Cu(s)": [2.7, 2.72], "C22–Cu(s)": [2.12], "O34–Cu(s)": [1.97, 1.98, 2.1]}, "own_bonds_Å": {"Cu1–C2": 2.03, "Cu1–C5": 2.08, "C2–C5": 1.39, "C5–Si7": 1.9, "Si7–C8": 1.88, "Si7–C12": 1.88, "Si7–C16": 1.88, "Cu1–O20": 2.0, "O20–C21": 1.29, "C21–C22": 1.42, "C22–C24": 1.43, "Cu1–O25": 1.99, "C24–O25": 1.27, "C24–C26": 1.55, "C26–F27": 1.36, "C26–F28": 1.35, "C26–F29": 1.35, "C21–C30": 1.55, "C30–F31": 1.36, "C30–F32": 1.35, "C30–F33": 1.35}, "bader_charge_e": -1.24, "bader_charges_e": {"Cu1": 0.67, "C2": -0.12, "C5": -0.73, "Si7": 2.79, "C8": -0.72, "C12": -0.73, "C16": -0.7, "O20": -1.12, "C21": 0.72, "C22": -0.3, "C24": 0.78, "O25": -1.1, "C26": 1.73, "F27": -0.62, "F28": -0.64, "F29": -0.65, "C30": 1.74, "F31": -0.61, "F32": -0.64, "F33": -0.65, "O34": -1.11}, "work_function_eV": {"clean": 5.04, "with_it": 4.96}, "d_band_centre_of_the_bonded_atoms_when_clean_eV": -2.45, "largest_move_of_a_slab_atom_Å": 0.15, "wavenumbers_cm-1": "43i 16 33 36 41 47 49 51 57 59 62 68 84 89 95 114 123 137 146 153 157 165 167 181 201 206 212 228 236 238 253 295 326 332 363 372 386 389 414 461 480 482 501 556 563 569 619 630 645 661 669 681 683 688 721 746 747 773 824 830 838 841 867 937 944 995 1010 1019 1050 1065 1095 1110 1135 1210 1217 1222 1238 1247 1262 1330 1358 1390 1399 1402 1410 1413 1418 1421 1475 2162 2877 2907 2939 2942 2981 2982 3008 3012 3015 3018 3021 3067", "structure_Å": "Cu1 0.00 0.00 2.40; C2 -0.91 -1.56 3.33; H3 -0.85 -2.46 2.70; H4 -0.35 -1.61 4.27; C5 -1.87 -0.58 3.09; H6 -2.54 -0.77 2.23; Si7 -2.53 0.69 4.33; C8 -1.25 1.00 5.67; H9 -0.34 1.46 5.26; H10 -1.65 1.68 6.43; H11 -0.96 0.07 6.18; C12 -2.98 2.27 3.42; H13 -2.09 2.75 2.99; H14 -3.69 2.04 2.61; H15 -3.47 2.98 4.10; C16 -4.10 -0.08 5.04; H17 -4.84 -0.26 4.24; H18 -4.56 0.60 5.77; H19 -3.90 -1.04 5.54; O20 0.22 1.98 2.47; C21 1.40 2.50 2.51; C22 2.68 1.93 2.26; H23 4.14 2.96 1.93; C24 2.80 0.58 2.69; O25 1.90 -0.29 2.93; C26 4.17 0.12 3.27; F27 4.14 0.30 4.61; F28 4.42 -1.19 3.04; F29 5.24 0.82 2.80; C30 1.38 3.89 3.20; F31 1.41 3.68 4.54; F32 0.24 4.59 2.93; F33 2.42 4.69 2.89; O34 4.84 3.44 1.31; Cu(s) -1.35 -0.15 0.04; Cu(s) 1.19 -0.17 -0.02; Cu(s) 2.51 2.06 0.15; Cu(s) 5.08 1.98 -0.01; Cu(s) 3.70 4.38 0.00; Cu(s) 6.34 4.30 0.12"}}, "notes": ["Whatever has over nine atoms other than H is in a wider cell than the rest. Each energy is taken against its own cell's clean slab."], "run_times": ["a search for a fragment's poses with the learned potential PET-MAD (133 atoms): 3,437 s on 16 vCPUs (AMD EPYC).", "a search for a step's saddles with the learned potential PET-MAD (134 atoms): 2,654 s on 16 vCPUs (AMD EPYC).", "rev-vdW-DF2 search for a saddle and its ends in our DFT code, with the learned potential PET-MAD choosing the steps, 2 runs (134 atoms): 1,155 to 7,316 s each on 16 vCPUs (AMD EPYC, Intel Xeon).", "rev-vdW-DF2 relaxation of a slab in our DFT code (100 atoms): 52 s on 16 vCPUs (AMD EPYC).", "rev-vdW-DF2 single point on a slab in our DFT code, with a search for lower electronic states, 2 runs (100 atoms): 39 to 812 s each on 16 vCPUs (AMD EPYC, Intel Xeon).", "r²SCAN+rVV10 single point on a slab in our DFT code, with a search for lower electronic states, 2 runs (100 to 134 atoms): 264 to 330 s each on 16 vCPUs (AMD EPYC).", "optB88-vdW single point on a slab in our DFT code, with a search for lower electronic states, 2 runs (100 to 134 atoms): 194 s each on 16 vCPUs (Intel Xeon).", "RPBE single point on a slab in our DFT code, with a search for lower electronic states, 2 runs (100 to 134 atoms): 118 to 321 s each on 16 vCPUs (Intel Xeon).", "searches for saddles and their ends with a learned potential, and not DFT (134 atoms): 38 s on one shared H100.", "a run of our DFT code that needed more memory (134 atoms): 3,247 s on 16 vCPUs (Intel Xeon).", "rev-vdW-DF2 single point on a slab in our DFT code, with a search for lower electronic states (134 atoms): 554 s on 32 vCPUs (AMD EPYC).", "rev-vdW-DF2 force constants of an adsorbate by finite differences in our DFT code, 6 runs (134 atoms): 1,051 to 1,969 s each on 16 vCPUs (AMD EPYC, Intel Xeon)."]}